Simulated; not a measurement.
{"formula": "LaY3Pd12", "space_group": "P4/mmm", "property": "orbital make-up of the electronic states", "method": {"name": "r²SCAN, with Löwdin's projections of the states", "program": "our DFT code", "known_error": "In our tests on 61 crystals, our DFT code and VASP agreed within 0.05 eV on a centre and 1 point on a share nine times in ten, but another choice of orbitals often changes a share by 10 to 60% of itself, and typically moves a centre by 0.1 eV, or by 0.3 for an early metal's d and 0.7 for a metal's p."}, "notes": ["Our DFT code projects the states on free atoms' orbitals, made orthogonal by Löwdin's method, and our own script averages over energy, so counts and shares are approximate.", "A shell's centre is the mean energy of the middle 80% of its filled states, over all its element's atoms, and its marks are the means around their 10% and 90% points. Its count includes its share of the bonds, so a formally empty shell has one too.", "Energies are from the Fermi level, and states are counted down to −12 eV, or −17 for La 5d and Y 4d. A shell may have gaps between its marks, so its centre is a mean and needn't be a level. Weight in a distant band can pull a mark far out, and the centre too.", "Densities of states are of both spins, and are converged to about 5%, except beside narrow peaks and in dips. Those at the Fermi level are averaged over about 0.1 eV, so beside a steep edge they take in its tail.", "The d shells of La and Y are wide enough to take in part of the neighbours' states, so their weight in the filled states and at the Fermi level can be too high.", "The f shell of La is empty in the free atom, so its count is mixed in from other states, and its weight in the filled states and at the Fermi level depends much on the projection."], "caution": "Some of these results are doubtful; see the notes after them.", "values": {"filled_shells": {"La 5d": {"electrons_per_atom": 2.2, "centre_eV": -2.97, "lower_mark_eV": -4.5, "upper_mark_eV": -0.6}, "La 4f": {"electrons_per_atom": 0.3, "centre_eV": -2.44, "lower_mark_eV": -3.9, "upper_mark_eV": -1.0}, "Y 4d": {"electrons_per_atom": 1.9, "centre_eV": -2.78, "lower_mark_eV": -4.3, "upper_mark_eV": -0.6}, "Pd 4d": {"electrons_per_atom": 9.3, "centre_eV": -2.59, "lower_mark_eV": -4.1, "upper_mark_eV": -1.0}}, "states_at_the_fermi_level_per_eV_per_atom": 0.27, "mean_states_per_eV_per_atom_in_ranges_from_the_fermi_level": {"−1.5 to 0 eV": 0.96, "−0.3 to 0 eV": 0.45, "0 to 0.3 eV": 0.25, "0 to 1.5 eV": 0.14}, "shares_at_the_fermi_level_percent": {"Pd 4d": 25, "Y 4d": 23, "La 5d": 9, "La 4f": 1, "the rest": 43}, "states_at_the_fermi_level_per_eV_per_atom_of_its_element": {"La 5d": 0.38, "La 4f": 0.027, "Y 4d": 0.32, "Pd 4d": 0.088}}, "structure": {"cell": {"a": 4.121, "c": 16.49}, "sites": [["La", "1a", 0, 0, 0], ["Y", "1b", 0, 0, 0.5], ["Y", "2g", 0, 0, 0.2538], ["Pd", "1c", 0.5, 0.5, 0], ["Pd", "1d", 0.5, 0.5, 0.5], ["Pd", "2h", 0.5, 0.5, 0.2526], ["Pd", "4i", 0, 0.5, 0.1299], ["Pd", "4i", 0, 0.5, 0.3765]], "relaxed_in": "r²SCAN", "starting_structure": "a calculated one from the Alexandria database"}, "ground_state": {"method": "r²SCAN", "program": "our DFT code", "energy_above_hull_meV_per_atom": 1, "magnetic_order": "none"}, "notes_on_the_results": {"notes": ["Within 1.5 eV of the Fermi level the density of states, per eV and atom and averaged over about 0.1 eV, is highest (1.77) at the lower end of that range. Within 1.5 eV of the Fermi level it is lowest (0.058) at the upper end of that range.", "The rest of the states lies in shells that aren't named, such as most elements' outer s, or in no orbital, as between the atoms. At the Fermi level it is so large that the named shells are a poor description. Most metals' empty p shells aren't projected on, so their neighbours' counts and shares take in part of that weight."]}, "run_times": {"this_property": ["Our DFT code, r²SCAN single point with density of states (16 atoms, 243 k-points, 1,024-point k-mesh for the density of states): 80 s on 16 vCPUs (Intel Xeon)."]}}